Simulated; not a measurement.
{"formula": "C4H14CoN2O6P2", "space_group": "C2/c", "property": "effective masses", "method": {"name": "r²SCAN+rVV10 without spin–orbit coupling or phonons, as the bare bands' conductivity masses, averaged over each edge's carriers at 300 K", "program": "The DFT code and BoltzTraP2 26.3.1", "known_error": "We have no test on magnets or on bands as narrow as its electrons' and holes', whose masses depend strongly on the functional, and whose real carriers often hop as small polarons."}, "notes": ["A carrier's mass is the harmonic mean over directions.", "The distance to the next band is the least at one k-point, among the states within 0.1 eV of the edge.", "The moments are held in their order, which a real crystal may have lost at 300 K. Another order, even of nearly the same energy, can halve or double a heavy mass.", "Values are capped at 50 mₑ. A heavier mass is only rough, and the interpolation's noise can make it far too light.", "Coordinates of k are in the reciprocal axes of the conventional cell.", "The remaining notes are on the crystal's structure and ground state.", "Without a U, the gap in r²SCAN+rVV10 of a compound with moments on an open d shell can be several times too narrow.", "r²SCAN+rVV10 can choose the wrong magnetic order, or give one to a crystal that really has none."], "caution": "Some of these results are doubtful; see the notes after them.", "values": {"electron_mass_mₑ": "over 50", "electron_masses_by_direction_mₑ": {"along b": "over 50", "at 3° from c": "over 50", "at 3° from the normal to the bc plane": "over 50"}, "electron_density_of_states_mass_mₑ": 29, "effective_density_of_conduction_states_at_300_K_per_cm3": 3.9e+21, "conduction_bottom_at": "zone-boundary point k = (0, 0, 0.5)", "distance_to_the_next_conduction_band_of_its_spin_eV": 0.01, "hole_mass_mₑ": "over 50", "hole_masses_by_direction_mₑ": {"along c": "over 50", "along b": "over 50", "normal to the bc plane": "over 50"}, "hole_density_of_states_mass_mₑ": 20, "effective_density_of_valence_states_at_300_K_per_cm3": 2.3e+21, "valence_top_at": "zone-boundary point k = (1, 0, −0.5)", "distance_to_the_next_valence_band_of_its_spin_eV": 0.05}, "structure": {"cell": {"a": 17.283, "b": 7.291, "c": 8.715, "beta": 104.72}, "sites": [["N", "8f", 0.1904, 0.1105, 0.4875], ["H", "8f", -0.004, 0.1605, 0.0933], ["H", "8f", 0.1181, 0.3235, 0.5365], ["H", "8f", 0.164, 0.0113, 0.5471], ["H", "8f", 0.1619, 0.1111, 0.3651], ["H", "8f", 0.1963, 0.4579, 0.3659], ["H", "8f", 0.2055, 0.2778, 0.688], ["H", "8f", 0.2215, 0.4311, 0.0528], ["Co", "4e", 0, 0.586, 0.25], ["C", "8f", 0.1815, 0.291, 0.5598], ["C", "8f", 0.2242, 0.4392, 0.4922], ["P", "8f", 0.0688, 0.2447, 0.0869], ["O", "8f", 0.0685, 0.2637, 0.9124], ["O", "8f", 0.073, 0.4279, 0.1735], ["O", "8f", 0.1364, 0.1176, 0.1709]], "relaxed_in": "r²SCAN+rVV10", "starting_structure": "a measured one from the Crystallography Open Database"}, "ground_state": {"method": "r²SCAN+rVV10", "program": "dft", "energy_above_hull_meV_per_atom": 126, "magnetic_order": "antiferromagnetic"}, "notes_on_the_results": {"notes": ["Electrons, whose edge lies at the zone-boundary point k = (0, 0, 0.5): 180 mₑ along b, 400 at 3° from c and 2000 at 3° from the normal to the bc plane, with a harmonic mean of 350. Their density-of-states mass, with all bands and valleys, is 28.7 mₑ. At the edge's own wavevector, the next band of its spin lies 0.03 eV higher. Among the states within 0.1 eV of the edge, that vertical distance falls to about 0.01 eV.", "The valence band comes within 0.02 eV of its top at the zone-boundary point k = (0, 0, 0.5) too.", "Holes, whose edge lies at the zone-boundary point k = (1, 0, −0.5): 110 mₑ along c, 130 along b and 20000 normal to the bc plane, with a harmonic mean of 180. Their band comes within 0.02 eV of that edge at the zone-boundary point k = (0, 0, 0.5), where the gap counts as direct. Their density-of-states mass, with all bands and valleys, is 20.3 mₑ. At the edge's own wavevector, the next band of its spin lies 0.07 eV lower. Among the states within 0.1 eV of the edge, that vertical distance falls to about 0.05 eV.", "HSE06 puts the conduction bottom at zone-boundary point k = (1, 0, −0.5), so the electrons' masses may differ from these.", "The gap of these bands, 2.52 eV, is well under HSE06's, 5.35, but HSE06 can overstate the gaps of such compounds, so either may be the nearer."]}, "run_times": {"this_property": ["r²SCAN+rVV10 single point with band energies, 4 runs (58 atoms, 75 k-points, spin-polarised): from 76 s (bands at 28 k-points) to 5.3 min (bands at 320 k-points) on 16 vCPUs (AMD EPYC), summing to 13 min.", "BoltzTraP2, band interpolation and Boltzmann transport (58 atoms, 10 bands, 32 irreducible k-points): 3 s on 4 vCPUs (AMD EPYC).", "Together these used 3.4 vCPU-hours."]}}